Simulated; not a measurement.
{"formula": "TbFe(CN)6·4H2O", "space_group": "Cmcm", "property": "magnetic ground state among collinear orders", "method": {"name": "r²SCAN+rVV10", "program": "our DFT code", "known_error": "On insulators without a U in our tests, it told rightly whether a magnet has a net moment or is an antiferromagnet in 124 of 135, missed measured ordered moments by 0.4 μB on average, and gave an order to 9 of 22 that really have none. Its competing phases and elements may have used any of our builds. Put on one zero, their energies agreed within 0.13 meV per atom in nine of ten, but about one magnetic run in fifty ended in another state."}, "notes": ["The moments are spins alone, and a site's is that within a sphere whose radius is about 0.4 of its atom's shortest bond.", "Tb is calculated as trivalent, with its 4f electrons held in the core, so their moment and levels are left out. Its PAW file is pslibrary's, regenerated with an added f projector that was set by agreement with VASP.", "Tb's filled 4f level can really lie above the anions' bands, and narrow the gap greatly.", "Without a U, the gap in r²SCAN+rVV10 of a compound with moments on an open d shell can be several times too narrow."], "caution": "Some of these results are doubtful; see the notes after them.", "values": {"magnetic_order_without_4f_moments": "antiferromagnetic", "kind_of_order_is_decided_in_this_method": false, "net_moment_without_4f_moments_μB_per_formula_unit": 0.0, "site_moments_without_4f_moments_μB": {"Fe": [0.86, -0.86]}, "list_of_orders": [{"order": "spins opposed in all of the Fe–Fe pairs at 6.67 Å and half at 7.30 Å", "energy_meV_per_magnetic_atom": -1.2}, {"order": "the ground state's order (spins opposed in all of the Fe–Fe pairs at 6.67 Å and none at 7.30 Å)", "energy_meV_per_magnetic_atom": -1.0}, {"order": "spins opposed in all of the Fe–Fe pairs at 6.67 Å and all at 7.30 Å", "energy_meV_per_magnetic_atom": -0.8}, {"order": "spins opposed in half of the Fe–Fe pairs at 6.67 Å and half at 7.30 Å", "energy_meV_per_magnetic_atom": -0.6}, {"order": "parallel spins", "energy_meV_per_magnetic_atom": 0}]}, "structure": {"cell": {"a": 7.35, "b": 12.605, "c": 13.34}, "sites": [["Tb", "4c", 0, 0.3208, 0.25], ["Fe", "4a", 0, 0, 0], ["C", "8f", 0, 0.1387, 0.0544], ["C", "16h", 0.186, 0.0461, 0.589], ["O", "8f", 0, 0.3466, 0.6028], ["O", "8g", 0.2466, 0.7094, 0.25], ["N", "8f", 0, 0.2233, 0.0893], ["N", "16h", 0.1988, 0.4244, 0.1415], ["H", "8f", 0, 0.3158, 0.5358], ["H", "8f", 0, 0.4228, 0.5943], ["H", "16h", 0.1731, 0.3079, 0.691]], "relaxed_in": "r²SCAN+rVV10", "starting_structure": "a calculated one from the Open Quantum Materials Database"}, "ground_state": {"method": "r²SCAN+rVV10", "program": "our DFT code", "energy_above_hull_meV_per_atom": 261}, "notes_on_the_results": {"notes": ["By their coarse meshes of k-points, the list's energies can be several meV off.", "The magnetic order is undecided, since the lowest states are too close to rank with confidence. One of them has a net moment of 1.0 μB per formula unit, and the values are for another. Spins are opposed in all of the Fe–Fe pairs at 6.67 Å and in none at 7.30 Å. The spins form alternating (001) layers, 6.7 Å apart. With its spins parallel, the net moment is 1.00 μB per formula unit, which counts the spin outside the spheres too.", "This is the lowest state found from ten collinear starts. The list's distances and energies, per Fe, are from rougher runs with fewer k-points, on the structure relaxed from parallel spins. With the full k-points, and relaxed only where that promised a gain, this state lies 1.0 meV per Fe below parallel spins. Relaxing this order promised next to no gain, so its structure is the one to which the parallel start relaxed. The order that is lowest in the list has no final run to set against this one, so the pattern of the opposed spins is in doubt. The gap depends on the order: in r²SCAN+rVV10 and on the same k-points, another state, with a net moment of 1.0 μB per formula unit, has a gap that is 0.12 eV narrower. In the rougher runs, an opposed order at −1.2 meV per Fe has a gap in r²SCAN+rVV10 that is 0.26 eV wider than parallel spins'. The list leaves out further states, from −0.5 up."]}}